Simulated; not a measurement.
{"formula": "Li4Pd3", "space_group": "I4/mmm", "property": "optical response and colour of a metal", "method": {"name": "r²SCAN", "program": "dft", "known_error": "In our tests on 21 metals, its reflectance near 633 nm missed the measured one by 4 percentage points in the median, but by 19 to 28 in copper, TiN and AuAl₂, and in an earlier test by 38 in VN."}, "notes": ["The spectrum is that of independent particles, without local fields or spin–orbit coupling. The free electrons' damping isn't calculated, but taken as 0.1 eV. The transitions between bands are smeared by 0.1 eV, and their lifetimes, which would smooth peaks and dips, are left out.", "A reflectance is a flat surface's at normal incidence, and the colour is that of its mirror reflection in daylight. They and ε are means over polarisations. The film is free-standing and has that mean ε, and the sunlight is AM1.5G. The sphere is far smaller than the wavelength, and a value for a range is a mean over photon energy.", "The lowest plasmon is taken as the first energy at which ε₁ rises through zero with an ε₂ under 2, or under 5 if that zero is sharp. The strongest peak of energy loss can lie far higher."], "values": {"unscreened_plasma_energy_of_free_electrons_eV": 6.73, "least_unscreened_plasma_energy_over_polarisations_eV": 5.52, "polarisation_of_plasmon_and_onset": "across c", "lowest_plasmon_eV": 7.17, "interband_onset_eV": null, "reflectance_percent": {"450 nm": 53, "550 nm": 56, "633 nm": 59, "650 nm": 62}, "permittivity_at_633_nm": {"ε1": -6.7, "ε2": 9.7}, "interband_ε2": {"0.5 eV": 36, "0.75 eV": 16, "1 eV": 6.8, "1.25 eV": 8.3, "1.5 eV": 11, "2 eV": 9.1, "3 eV": 7.6, "5 eV": 3.2}, "plasmonic_quality_−ε1/ε2_at_633_nm": 0.69, "colour_CIELAB": {"L*": 79, "a*": 1, "b*": 2, "C*": 3}, "sunlight_absorbed_by_an_opaque_piece_percent": 31, "daylight_through_a_10_nm_film_percent": 39, "width_of_hyperbolic_range_eV": 0.0, "absorption_of_a_small_sphere_in_water_um2_per_um3": {"400 to 700 nm": 28, "700 to 1350 nm": 5.9}, "mean_interband_ε2_from_800_to_2500_nm": 14}, "structure": {"cell": {"a": 2.981, "c": 21.128}, "sites": [["Li", "4e", 0, 0, 0.2921], ["Li", "4e", 0, 0, 0.4302], ["Pd", "2a", 0, 0, 0], ["Pd", "4e", 0, 0, 0.1411]], "relaxed_in": "r²SCAN", "starting_structure": "a calculated one from the Alexandria database"}, "ground_state": {"method": "r²SCAN", "program": "dft", "energy_above_hull_meV_per_atom": 21, "magnetic_order": "none"}, "notes_on_the_results": {"notes": ["The free electrons' plasma energy is 6.73 eV (7.3 across c and 5.5 along c). The plasmon is given for light polarised across c, where the crystal conducts best. With the transitions between bands, the lowest plasmon lies at 7.17 eV, where that polarisation's ε₁ rises through zero and ε₂, with the free electrons' part, is 1.1. By axis, the lowest plasmons are: 7.17 eV across c and 7.75 eV along c.", "Up to 8 eV, the mean ε₂ of the transitions between bands has local peaks of 37 at 0.5 eV and 11 at 1.5 eV. For light polarised across c, the ε₂ of the transitions between bands is already over 1 at 0.3 eV, the lowest energy that is looked at, so no onset is given. A clear window, in which it stays under 1 just above the plasmon, is looked for only where the plasmon lies under 5 eV.", "At 633 nm, depending on the polarisation, it reflects 62% across c and 54% along c, a contrast of 9 points by the unrounded values.", "The absorption of a small sphere of it in water has no strong, clear peak between 0.5 and 5 eV, but rises to 142 μm² per μm³ by 5 eV. The sphere's plasmon needs ε₁ near −3.5 and a small ε₂.", "From 7.18 eV to 7.75 eV, ε₁ is negative for one polarisation and positive for another. But to count as hyperbolic it has to be larger in size than ε₂ in both, and no such range is 0.05 eV wide. Within that stretch it comes nearest at 7.51 eV, where ε is 0.22 + 1.1i across c and −0.23 + 1.0i along c."]}, "run_times": {"this_property": ["r²SCAN single point with independent-particle optics (7 atoms, 675 k-points, 80 bands, k·p interpolation between the k-points): 1.7 min on 4 vCPUs (Intel Xeon)."]}}